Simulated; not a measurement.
{"formula": "Mn2FeSnN", "space_group": "P4/mmm", "property": "orbital make-up of the electronic states", "method": {"name": "r²SCAN, with Löwdin's projections of the states", "program": "our DFT code", "known_error": "In our tests on 61 crystals, our DFT code and VASP agreed within 0.05 eV on a centre and 1 point on a share nine times in ten, but another choice of orbitals often changes a share by 10 to 60% of itself, and typically moves a centre by 0.1 eV, or by 0.3 for an early metal's d and 0.7 for a metal's p."}, "notes": ["Our DFT code projects the states on free atoms' orbitals, made orthogonal by Löwdin's method, and our own script averages over energy, so counts and shares are approximate.", "A shell's centre is the mean energy of the middle 80% of its filled states, over all its element's atoms, and its marks are the means around their 10% and 90% points. Its count includes its share of the bonds, so a formally empty shell has one too.", "What a shell has below the lowest energy that is counted, as in the 2s bands of N, O and F, is left out, so its count can be short.", "Energies are from the Fermi level, and states are counted down to −12 eV, or −17 for Sn 5s. A shell may have gaps between its marks, so its centre is a mean and needn't be a level. Weight in a distant band can pull a mark far out, and the centre too.", "Densities of states are of both spins, and are converged to about 5%, except beside narrow peaks and in dips. Those at the Fermi level are averaged over about 0.1 eV, so beside a steep edge they take in its tail.", "The rest of the states lies in shells that aren't named, such as most elements' outer s, or in no orbital, as between the atoms. Most metals' empty p shells aren't projected on, so their neighbours' counts and shares take in part of that weight.", "These states are calculated without spin–orbit coupling, which would split Sn 5p.", "The remaining notes are on the crystal's structure and ground state.", "r²SCAN can give a metal moments that are too large, or that the real one lacks, and can choose the wrong order.", "r²SCAN's large moments on Mn made several metals' volumes over 5% too large in our tests.", "r²SCAN puts the magnetic metals Cr, Fe and Co too low in energy beside many of their compounds, so this crystal's energy above the hull may be too high."], "caution": "The crystal's structure or ground state is in some doubt; see the notes after the results.", "structure": {"cell": {"a": 4.128, "c": 3.877}, "sites": [["Mn", "2e", 0, 0.5, 0.5], ["Fe", "1a", 0, 0, 0], ["Sn", "1c", 0.5, 0.5, 0], ["N", "1b", 0, 0, 0.5]], "relaxed_in": "r²SCAN", "starting_structure": "a calculated one from the Alexandria database"}, "values": {"filled_shells": {"Mn 3d": {"electrons_per_atom": 5.6, "centre_eV": -3.09, "lower_mark_eV": -5.6, "upper_mark_eV": -1.0}, "Fe 3d": {"electrons_per_atom": 6.6, "centre_eV": -2.92, "lower_mark_eV": -5.7, "upper_mark_eV": -0.8}, "Sn 5s": {"electrons_per_atom": 1.5, "centre_eV": -8.54, "lower_mark_eV": -10.1, "upper_mark_eV": -3.0}, "Sn 5p": {"electrons_per_atom": 3.3, "centre_eV": -3.79, "lower_mark_eV": -6.7, "upper_mark_eV": -0.9}, "N 2p": {"electrons_per_atom": 4.4, "centre_eV": -6.05, "lower_mark_eV": -7.7, "upper_mark_eV": -2.5}}, "states_at_the_fermi_level_per_eV_per_atom": 0.35, "mean_states_per_eV_per_atom_in_ranges_from_the_fermi_level": {"−1.5 to 0 eV": 0.6, "−0.3 to 0 eV": 0.33, "0 to 0.3 eV": 0.4, "0 to 1.5 eV": 0.65}, "shares_at_the_fermi_level_percent": {"Mn 3d": 42, "Fe 3d": 32, "Sn 5p": 12, "N 2p": 4, "Sn 5s": 1, "the rest": 9}, "states_at_the_fermi_level_per_eV_per_atom_of_its_element": {"Mn 3d": 0.37, "Fe 3d": 0.57, "Sn 5s": 0.013, "Sn 5p": 0.21, "N 2p": 0.077}}, "ground_state": {"method": "r²SCAN", "program": "our DFT code", "energy_above_hull_meV_per_atom": 95, "magnetic_order": "ferrimagnetic", "kind_of_order_is_decided_in_this_method": false}, "notes_on_the_results": {"notes": ["Within 1.5 eV of the Fermi level the density of states, per eV and atom and averaged over about 0.1 eV, is highest (1.32) at the upper end of that range. Within 1.5 eV of the Fermi level it is lowest (0.32) at −0.15 eV.", "The remaining notes are on the crystal's structure and ground state.", "The magnetic order is undecided, since most of the net moment is that of Fe spins, alone or in chains or layers, on which the other spins' couplings largely cancel, and no order was obtained that differs only in that these alternate.", "In its magnetic order, a distortion strains the crystal by up to 0.8%, which is averaged out in the structure that is given."]}, "run_times": {"this_property": ["Our DFT code, r²SCAN single point with density of states (5 atoms, 9×9×9 k-mesh, 4,352-point k-mesh for the density of states, spin-polarised): 26 s on 16 vCPUs (AMD EPYC)."]}}